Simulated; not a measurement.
{"formula": "CoHfCl6", "space_group": "C2/c", "property": "relaxed structure and formation energy", "method": {"name": "r²SCAN+U+rVV10 (U = 2.3 eV on Co)", "program": "dft", "known_error": "On oxides and halides with a U in our tests, it missed measured formation enthalpies by 0.03 eV per atom and volumes by 2% on average. Its competing phases and elements may have used any of our builds. Put on one zero, their energies agreed within 0.13 meV per atom in nine of ten, but about one magnetic run in fifty ended in another state."}, "notes": ["A learned potential took the relaxation's first steps, and DFT finished it. No distortion of lower symmetry was looked for, except any that an order of spins or orbitals brings, so the crystal may be unstable against one.", "The values with spin–orbit coupling rest on a further run, with no atom moved and the spins started along c. All the others leave it out.", "The hull is built from a list of measured and predicted phases of these elements, in the same method. Most of those were relaxed by a learned potential and then loosely by DFT, which in a few left the potential's cell as it was.", "The energies of the metals with a U, and of O₂, F₂ and Cl₂, each have a shift that is fitted to measured formation enthalpies.", "A label such as Cl1 counts that element's sites, in the structure's order.", "The crystal's structure is within 0.1 Å of space group P-31c.", "Through its 6 Cl, Co shares edges with 3 Hf. Through its 6 Cl, Hf shares edges with 3 Co.", "The formation energy is relative to Co's fitted energy, hcp Hf and Cl₂'s fitted energy.", "Our list of phases has no other structure of this formula, so none was compared.", "In our tests on five chlorides and bromides, the gap in r²SCAN with a U was up to 1.5 eV too narrow.", "r²SCAN+U+rVV10 can choose the wrong magnetic order, or give one to a crystal that really has none.", "With a U, an order of the d orbitals can distort a crystal far more than it really does."], "caution": "Some of these results are doubtful; see the notes after them.", "structure": {"cell": {"a": 6.195, "b": 10.77, "c": 11.713, "beta": 90.37}, "sites": [["Co", "4e", 0, 0.0013, 0.25], ["Hf", "4e", 0, 0.3334, 0.25], ["Cl", "8f", 0.145, 0.1674, 0.3712], ["Cl", "8f", 0.1759, 0.1571, 0.8689], ["Cl", "8f", 0.1772, 0.4912, 0.3697]], "relaxed_in": "r²SCAN+U+rVV10 (U = 2.3 eV on Co)", "before_relaxation": {"source": "a calculated one, made by putting other elements into a structure from the Materials Project or the Crystallography Open Database and relaxing it with the learned potential PET-OMat", "space_group": "P-31c", "cell": {"a": 6.314, "c": 13.237}, "sites": [["Co", "2a", 0, 0, 0.25], ["Hf", "2c", "1/3", "2/3", 0.25], ["Cl", "12i", 0.0305, 0.3316, 0.1436]]}}, "values": {"formation_energy_eV_per_atom": -1.702, "energy_above_hull_meV_per_atom": 0, "band_gap_eV": 3.29, "gap_is_direct": false, "least_direct_gap_eV": 3.34, "density_g_per_cm3": 3.83, "volume_Å3_per_atom": 24.42, "magnetic_order": "antiferromagnetic", "kind_of_order_is_decided_in_this_method": true, "net_moment_μB_per_formula_unit": 0.0, "formation_energy_with_spin_orbit_eV_per_atom": -1.701, "band_gap_with_spin_orbit_eV": 3.29, "dimensions_of_bonding": 2, "is_polar": false, "nearest_neighbours_Å": {"Co–Cl": 2.45, "Hf–Cl": 2.45}, "neighbours": {"Co": "6 Cl at 2.45 Å [CoCl₆ octahedron, angles 86 to 94°]", "Hf": "6 Cl (4 at 2.45 and 2 at 2.46 Å) [HfCl₆ octahedron, angles 86 to 93°]", "Cl1": "1 Co at 2.45 Å and 1 Hf at 2.45 Å (Co–Cl–Hf 94°)", "Cl2": "1 Hf at 2.45 Å and 1 Co at 2.45 Å (Hf–Cl–Co 94°)", "Cl3": "1 Co at 2.45 Å and 1 Hf at 2.46 Å (Co–Cl–Hf 94°)"}, "shortest_distances_of_other_pairs_Å": {"Co–Hf": 3.58}, "lowest_mixture_of_other_formulas": [{"formula": "HfCl4", "space_group": "P2/c", "share_of_atoms": 0.625, "formation_energy_eV_per_atom": -2.079, "structure_is_from": "the Materials Project"}, {"formula": "CoCl2", "space_group": "R-3m", "share_of_atoms": 0.375, "formation_energy_eV_per_atom": -1.06, "structure_is_from": "the Materials Project"}], "energy_above_that_mixture_meV_per_atom": -5}, "notes_on_the_results": {"notes": ["The lowest orders that were compared lie within 1 meV per magnetic atom of each other, so in this method the crystal would order only below about 10 K, if at all, unless other pairs of spins couple more strongly.", "The crystal's relaxation began in space group P-31c with 16 atoms in the primitive cell, and didn't keep that symmetry.", "The strongest bonds, judged by their lengths, form layers, and the shortest contact between those is Cl–Cl at 3.65 Å.", "Occupations of the d shells' natural orbitals, out of 1 for each spin, with U = 2.3 eV on Co: Co, majority 1.00 × 5 and minority 0.99 × 2, 0.13 × 2, 0.04.", "The electrons with a U may settle in several states, and this is the lowest that a search found in this cell. The orbitals with a U have less symmetry than the starting structure, and the atoms were free to follow.", "The band gap is indirect, from Γ to the zone-boundary point k = (0, 1, 0.5). The least direct gap lies at the zone-boundary point k = (0, 1, 0). Here k is in the reciprocal axes of the conventional cell."]}, "run_times": {"relaxation_and_ground_state": ["r²SCAN+U+rVV10 single point (16 atoms, 32 k-points, spin-polarised): 41 s on 4 vCPUs (AMD EPYC).", "r²SCAN+U+rVV10 search for the lowest filling of the orbitals, 4 runs (16 atoms, 12 k-points, spin-polarised, light settings): 34 s to 29 min each on 4 vCPUs, summing to 45 min.", "r²SCAN+U+rVV10 single point, 15 runs (16 atoms): from 7 s (16 k-points, light settings) to 84 s (32 k-points, spin-polarised) on 4 vCPUs, summing to 7.2 min.", "r²SCAN+U+rVV10 single point, 14 runs (spin-polarised): from 11 s (16 atoms, 32 k-points) to 61 s (32 atoms, 50 k-points, light settings) on 16 vCPUs, summing to 6.2 min.", "r²SCAN+U+rVV10 relaxation, 6 runs (16 atoms, spin-polarised): from 29 s (30 k-points, 2 steps) to 55 s (32 k-points, 8 steps) on 16 vCPUs (Intel Xeon), summing to 4.8 min.", "r²SCAN+U+rVV10 single point with band energies, 3 runs (16 atoms, spin-polarised): from 21 s (16 k-points, bands at 12 k-points) to 72 s (96 k-points, bands at 43 k-points) on 16 vCPUs (Intel Xeon), summing to 2.7 min.", "r²SCAN+U+rVV10+SOC single point with band energies (16 atoms, 16 k-points, bands at 12 k-points): 46 s on 16 vCPUs (Intel Xeon).", "Together these used 7.4 vCPU-hours."]}}